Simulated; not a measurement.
{"formula": "MgHfPdAg", "space_group": "F-43m", "property": "optical response and colour of a metal", "method": {"name": "r²SCAN", "program": "dft", "known_error": "In our tests on 21 metals, its reflectance near 633 nm missed the measured one by 4 percentage points in the median, but by 19 to 28 in copper, TiN and AuAl₂, and in an earlier test by 38 in VN."}, "notes": ["The spectrum is that of independent particles, without local fields or spin–orbit coupling. The free electrons' damping isn't calculated, but taken as 0.1 eV. The transitions between bands are smeared by 0.1 eV, and their lifetimes, which would smooth peaks and dips, are left out.", "A reflectance is a flat surface's at normal incidence, and the colour is that of its mirror reflection in daylight. They and ε are means over polarisations. The film is free-standing and has that mean ε, and the sunlight is AM1.5G. The sphere is far smaller than the wavelength, and a value for a range is a mean over photon energy.", "r²SCAN puts the filled d bands of Ag too high, so any transitions from them begin too low, in a true metal by some tenths of an eV.", "The lowest plasmon is taken as the first energy at which ε₁ rises through zero with an ε₂ under 2, or under 5 if that zero is sharp. The strongest peak of energy loss can lie far higher. Over 8 eV ε₁ often grazes zero, so the plasmon can be many eV wide, and another zero could have counted. Its energy hasn't been tested against measurement."], "values": {"unscreened_plasma_energy_of_free_electrons_eV": 5.27, "lowest_plasmon_eV": 12.21, "interband_onset_eV": null, "reflectance_percent": {"450 nm": 40, "550 nm": 43, "633 nm": 46, "650 nm": 49}, "permittivity_at_633_nm": {"ε1": -2.3, "ε2": 7.8}, "interband_ε2": {"0.5 eV": 115, "0.75 eV": 41, "1 eV": 19, "1.25 eV": 12, "1.5 eV": 8.9, "2 eV": 7.7, "3 eV": 8.8, "5 eV": 6.6}, "plasmonic_quality_−ε1/ε2_at_633_nm": 0.3, "colour_CIELAB": {"L*": 71, "a*": 1, "b*": 3, "C*": 3}, "sunlight_absorbed_by_an_opaque_piece_percent": 38, "daylight_through_a_10_nm_film_percent": 43, "absorption_of_a_small_sphere_in_water_um2_per_um3": {"400 to 700 nm": 25, "700 to 1350 nm": 6.9}, "mean_interband_ε2_from_800_to_2500_nm": 30}, "structure": {"cell": {"a": 6.575}, "sites": [["Mg", "4a", 0, 0, 0], ["Hf", "4b", 0.5, 0.5, 0.5], ["Pd", "4c", 0.25, 0.25, 0.25], ["Ag", "4d", 0.75, 0.75, 0.75]], "relaxed_in": "r²SCAN", "starting_structure": "a calculated one from the Alexandria database"}, "ground_state": {"method": "r²SCAN", "program": "dft", "energy_above_hull_meV_per_atom": 81, "magnetic_order": "none"}, "notes_on_the_results": {"notes": ["The mean ε₁ first rises through zero at 2.42 eV, but with an ε₂ of 9.0 that is too damped to count as a plasmon. The lowest zero that is sharp, or has little loss, is the plasmon at 12.21 eV.", "Up to 8 eV, the mean ε₂ of the transitions between bands has local peaks of 9.8 at 3.5 eV and 8.5 at 6.1 eV. It is already over 1 at 0.3 eV, the lowest energy that is looked at, so no onset is given. A clear window, in which it stays under 1 just above the plasmon, is looked for only where the plasmon lies under 5 eV.", "Between 0.5 and 5 eV, a small sphere of it in water absorbs with its most prominent peak at 4.52 eV, where its cross-section for each volume is 59 μm² per μm³ and ε is −0.11 + 6.3i. The sphere's plasmon needs ε₁ near −3.5 and a small ε₂."]}, "run_times": {"this_property": ["r²SCAN single point with independent-particle optics (4 atoms, 1,024 k-points, 70 bands, k·p interpolation between the k-points): 14 s on 4 vCPUs (AMD EPYC)."]}}